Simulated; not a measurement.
{"formula": "Rb2PtC2", "space_group": "P-3m1", "property": "lattice thermal conductivity", "of": {"temperature_K": 600}, "method": {"name": "the phonons' Boltzmann equation with three-phonon, four-phonon and isotope scattering, and wave-like tunnelling between branches, on forces from r²SCAN", "program": "The DFT code, phono3py 4.13 and FourPhonon 1.3, with our own scripts for the force constants", "known_error": "In our test of r²SCAN near 300 K on 7 crystals with such strongly damped phonons, it was typically a factor of 1.4 from the measured value, and mostly too low."}, "notes": ["The conductivity is a mean over directions, for the perfect lattice as it is at 0 K, whether or not that survives to this temperature.", "The force constants were fitted to the forces in 114 randomly displaced supercells, with Born charges found by perturbation theory with r²SCAN.", "The strongest bonds set the cubic forces' share, which says little of a loosely held atom.", "The carriers' medians are weighted by the heat that each mode carries, and that of the free path needn't be the product of the other two. These medians follow whichever modes still carry the heat, so more scattering can raise them.", "The carriers' speed along a direction is only its part that way, and the figures that name no direction are of the mean.", "Branches are counted from the lowest at each wavevector.", "The phonons' mesh has 2,535 wavevectors, and a listed mode's share of the heat is that of all its equivalent wavevectors together. The modes nearest Γ also stand for the longer waves that the mesh misses, so their shares, and those of the lowest frequencies, depend on the mesh. The four-phonon rates are sampled at random, so the lifetime and share of a mode that is scattered mostly that way can be far off.", "Tunnelling between branches is in the conductivity, and is left out of the shares of the heat and of the medians.", "Wavevectors q are in the reciprocal axes of the conventional cell.", "The values leave out spin–orbit coupling.", "The remaining notes are on the crystal's structure and ground state.", "In an intermetallic compound, boride, carbide or silicide of a transition metal, the gap in r²SCAN can be too wide as well as too narrow.", "With spin–orbit coupling a gap in r²SCAN is usually too narrow, so it needn't be nearer the real one than the gap without."], "caution": "Some of these results are doubtful; see the notes after them.", "values": {"conductivity_W_per_m_K": 2.9, "conductivity_by_axis_W_per_m_K": {"a": 0.67, "b": 0.67, "c": 7.4}, "isotopically_pure_conductivity_W_per_m_K": 2.9, "conductivity_in_100_nm_grains_W_per_m_K": 2.7, "conductivity_by_axis_within_one_100_nm_grain_W_per_m_K": {"a": 0.58, "b": 0.58, "c": 6.8}, "frequency_below_which_heat_is_carried_in_100_nm_grains_cm-1": {"50%": 91, "90%": 437}, "percent_of_heat_by_the_lowest_three_branches_in_100_nm_grains": 27, "lattice_thermal_diffusivity_mm2_per_s": 2.0, "isochoric_heat_capacity_MJ_per_m3_K": 1.45, "heat_carriers": {"median_free_path_nm": 7.4, "median_speed_km_per_s": 6.0, "median_lifetime_ps": 1.2, "percent_of_heat_capacity_that_carries_half_the_heat": 4.1}, "heat_carriers_along_the_best_direction": {"median_speed_km_per_s": 6.2, "median_lifetime_ps": 1.1, "percent_of_heat_capacity_that_carries_half_the_heat": 2.5}, "heat_carriers_along_the_worst_direction": {"median_speed_km_per_s": 1.0, "median_lifetime_ps": 4.4, "percent_of_heat_capacity_that_carries_half_the_heat": 1.1}, "frequency_below_which_heat_is_carried_cm-1": {"50%": 90, "90%": 409}, "percent_of_heat_by_frequency_cm-1": {"0 to 100": 58, "100 to 200": 17, "200 to 300": 10, "300 to 400": 3, "400 to 500": 5, "500 to 600": 3, "over 600": 3}, "percent_of_heat_by_branch": {"1": 5, "2": 5, "3": 20, "4": 15, "5": 2, "6": 2, "7 to 15": 51}, "modes_that_carry_the_most_heat": [{"branch": 3, "at": "q = (4/13, 4/13, 1/15)", "equivalent_wavevectors": 12, "frequency_cm-1": 48, "speed_km_per_s": 8.3, "lifetime_ps": 4.0, "percent_of_heat": 1.8}, {"branch": 3, "at": "q = (5/13, 3/13, 1/15)", "equivalent_wavevectors": 12, "frequency_cm-1": 48, "speed_km_per_s": 8.1, "lifetime_ps": 4.1, "percent_of_heat": 1.8}, {"branch": 3, "at": "q = (3/13, 4/13, 1/15)", "equivalent_wavevectors": 12, "frequency_cm-1": 49, "speed_km_per_s": 8.1, "lifetime_ps": 3.8, "percent_of_heat": 1.6}, {"branch": 4, "at": "q = (1/13, 5/13, 1/15)", "equivalent_wavevectors": 12, "frequency_cm-1": 51, "speed_km_per_s": 7.6, "lifetime_ps": 3.5, "percent_of_heat": 1.3}, {"branch": 3, "at": "q = (4/13, 3/13, 1/15)", "equivalent_wavevectors": 12, "frequency_cm-1": 49, "speed_km_per_s": 7.5, "lifetime_ps": 3.5, "percent_of_heat": 1.3}, {"branch": 4, "at": "q = (2/13, 4/13, 1/15)", "equivalent_wavevectors": 12, "frequency_cm-1": 50, "speed_km_per_s": 7.1, "lifetime_ps": 3.6, "percent_of_heat": 1.2}, {"branch": 4, "at": "q = (2/13, 2/13, 1/15)", "equivalent_wavevectors": 12, "frequency_cm-1": 52, "speed_km_per_s": 7.0, "lifetime_ps": 3.6, "percent_of_heat": 1.1}, {"branch": 3, "at": "q = (3/13, 2/13, 1/15)", "equivalent_wavevectors": 12, "frequency_cm-1": 50, "speed_km_per_s": 6.7, "lifetime_ps": 3.9, "percent_of_heat": 1.1}], "heat_capacity_weighted_anharmonic_linewidth_percent_of_frequency": 6.6, "that_linewidth_without_four_phonon_scattering_percent": 3.4, "cubic_forces_at_classical_thermal_displacements_percent_of_harmonic": 25, "four_phonon_percent_of_heat_carrying_phonons_scattering": 30, "tunnelling_percent_of_conductivity": 7}, "structure": {"cell": {"a": 5.397, "c": 5.207}, "sites": [["Rb", "2d", "1/3", "2/3", 0.281], ["Pt", "1a", 0, 0, 0], ["C", "2c", 0, 0, 0.3784]], "relaxed_in": "r²SCAN", "starting_structure": "a measured one from the Crystallography Open Database"}, "ground_state": {"method": "r²SCAN", "program": "dft", "energy_above_hull_meV_per_atom": 0, "magnetic_order": "none"}, "notes_on_the_results": {"notes": ["The conductivity would be 5% lower in the relaxation-time approximation.", "The grains' walls are taken to scatter every phonon. The conductivity in grains includes 0.21 W/(m K) of tunnelling, which was calculated again with the walls' scattering added to the modes' widths. The values by axis within one grain include tunnelling.", "Tunnelling isn't calculated again for the mean value with one isotope of each element, but is held at 0.21 W/(m K).", "No value is given without four-phonon scattering, since it came out over three times as high or unphysical, as can happen where a mode has almost no three-phonon decay on the mesh.", "By the fitted force constants, the lowest optical mode at Γ is 39 cm⁻¹, moving the atoms mostly along c, with 56% of its kinetic energy on Rb and 39% on Pt; and the lowest mode of the waves that double the cell, at M, is 24 cm⁻¹, moving the atoms mostly along c, with 87% of its kinetic energy on Pt and 11% on C. Under 40 cm⁻¹ the fit can be off by tens of cm⁻¹, and can hide a weak instability. A mode can be low because its atoms are heavy, so these shares needn't show which atom is held most loosely.", "At 600 K its phonons are strongly damped. Heat then also shifts their frequencies, which is left out, and can change the value by a third or more.", "A separate calculation of its harmonic spectrum, by frozen waves, found no imaginary mode at its own wavevectors."]}, "run_times": {"this_property": ["Drawing of randomly displaced supercells: 1 s on 4 vCPUs (Intel Xeon).", "r²SCAN single point, 90 runs: from 10 s (20 atoms, 12 k-points) to 24 s (30 atoms, 9 k-points) on 4 vCPUs (AMD EPYC), summing to 25 min.", "r²SCAN single point, 28 runs (30 atoms): from 7 s (12 k-points) to 17 s (3×3×3 k-mesh) on 16 vCPUs (AMD EPYC), summing to 4.5 min.", "r²SCAN DFPT permittivity and Born charges with their ground state (5 atoms, 180 k-points, 12×12×12 k-mesh for the density and further k-points of its own for the field's response): 1.7 min on 4 vCPUs (AMD EPYC).", "phono3py and FourPhonon, phonon Boltzmann transport with three-phonon scattering and randomly sampled four-phonon processes, after a fit of force constants to given forces (5 atoms, 2,535 three-phonon q-points): 4.1 min on 16 vCPUs (AMD EPYC).", "Together these used 4.1 vCPU-hours."]}}